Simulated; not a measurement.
{"formula": "Hf3TiC2Se2", "space_group": "P3m1", "property": "orbital make-up of the electronic states", "method": {"name": "r²SCAN, with Löwdin's projections of the states", "program": "our DFT code", "known_error": "In our tests on 61 crystals, our DFT code and VASP agreed within 0.05 eV on a centre and 1 point on a share nine times in ten, but another choice of orbitals often changes a share by 10 to 60% of itself, and typically moves a centre by 0.1 eV, or by 0.3 for an early metal's d and 0.7 for a metal's p."}, "notes": ["Our DFT code projects the states on free atoms' orbitals, made orthogonal by Löwdin's method, and our own script averages over energy, so counts and shares are approximate.", "A shell's centre is the mean energy of the middle 80% of its filled states, over all its element's atoms, and its marks are the means around their 10% and 90% points. Its count includes its share of the bonds, so a formally empty shell has one too.", "Energies are from the Fermi level, and states are counted down to −17 eV. A shell may have gaps between its marks, so its centre is a mean and needn't be a level. Weight in a distant band can pull a mark far out, and the centre too.", "Densities of states are of both spins, and are converged to about 5%, except beside narrow peaks and in dips. Those at the Fermi level are averaged over about 0.1 eV, so beside a steep edge they take in its tail.", "The rest of the states lies in shells that aren't named, such as most elements' outer s, or in no orbital, as between the atoms. Most metals' empty p shells aren't projected on, so their neighbours' counts and shares take in part of that weight.", "These states are calculated without spin–orbit coupling, which would split Hf 5d and Se 4p."], "values": {"filled_shells": {"Hf 5d": {"electrons_per_atom": 3.0, "centre_eV": null, "lower_mark_eV": null, "upper_mark_eV": -0.8}, "Ti 3d": {"electrons_per_atom": 2.8, "centre_eV": -2.81, "lower_mark_eV": -7.2, "upper_mark_eV": -0.5}, "C 2p": {"electrons_per_atom": 3.4, "centre_eV": -3.86, "lower_mark_eV": -5.6, "upper_mark_eV": -2.8}, "Se 4p": {"electrons_per_atom": 4.5, "centre_eV": -4.93, "lower_mark_eV": -6.9, "upper_mark_eV": -2.6}}, "states_at_the_fermi_level_per_eV_per_atom": 0.19, "mean_states_per_eV_per_atom_in_ranges_from_the_fermi_level": {"−1.5 to 0 eV": 0.28, "−0.3 to 0 eV": 0.18, "0 to 0.3 eV": 0.23, "0 to 1.5 eV": 0.41}, "shares_at_the_fermi_level_percent": {"Hf 5d": 50, "Ti 3d": 40, "C 2p": 3, "Se 4p": 3, "the rest": 3}, "states_at_the_fermi_level_per_eV_per_atom_of_its_element": {"Hf 5d": 0.25, "Ti 3d": 0.61, "C 2p": 0.026, "Se 4p": 0.024}}, "structure": {"cell": {"a": 3.402, "c": 12.196}, "sites": [["Hf", "1a", 0, 0, 0], ["Hf", "1a", 0, 0, 0.3182], ["Hf", "1b", "1/3", "2/3", 0.5132], ["Ti", "1b", "1/3", "2/3", 0.8182], ["C", "1c", "2/3", "1/3", 0.4153], ["C", "1c", "2/3", "1/3", 0.9049], ["Se", "1a", 0, 0, 0.6704], ["Se", "1b", "1/3", "2/3", 0.1599]], "relaxed_in": "r²SCAN", "starting_structure": "a calculated one from the Open Quantum Materials Database"}, "ground_state": {"method": "r²SCAN", "program": "our DFT code", "energy_above_hull_meV_per_atom": 8, "magnetic_order": "none"}, "notes_on_the_results": {"notes": ["Part of Hf 5d lies far down, among the s bands, which pull its lower mark down to −10.5 eV, and can pull its centre too, which comes out at −4.05 eV, so neither is given as a value.", "Within 1.5 eV of the Fermi level the density of states, per eV and atom and averaged over about 0.1 eV, is highest (0.61) at the upper end of that range. Within 1.5 eV of the Fermi level it is lowest (0.16) at −0.25 eV."]}, "run_times": {"this_property": ["Our DFT code, r²SCAN single point with density of states (8 atoms, 432 k-points, 2,904-point k-mesh for the density of states): 27 s on 16 vCPUs (AMD EPYC)."]}}